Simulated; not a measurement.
{"subject": "A step of wet etching: the Si–N bond of SiF₃–N(SiH₃)₂, attacked in water by water, with 1 further water molecule", "context": "The cluster is a free molecule that stands for one site of silicon nitride, with no lattice to hold it. The etchant is met in rinses and every aqueous bath. Clusters and etchants are crossed systematically, so this needn't be a workable etch, and one step's rate isn't a film's etch rate.", "cluster_smiles": "F[Si:1](F)(F)[N:2]([SiH3])[SiH3]", "etchant_smiles": "[OH2:3]", "numbered_atoms": "1 is the centre, 2 leaves it, and 3 or an atom like it attacks. Protons on N, O, S and halogens are free to move, so the names are of the starting forms.", "total_charge": 0, "method": {"search": "A learned potential (OrbMol-v2), with a correction for the solvent that we fitted to DFT, searched at random for the complexes, intermediates and saddles, with protons passing directly or by way of the other molecules. It kept only paths on which the named etchant breaks the named bond, though a water may bind the centre too, and which leave the cluster's other bonds whole. So an attack by another of the molecules, on another bond or on a capping group may be faster. Most of that search ran on a quicker network that we taught to copy the potential, which then refined the lowest. All structures are closed shells, so no path by way of radicals, or of the solid's own electrons and holes, was searched.", "structures_and_vibrations": "B3LYP-D4 in PySCF, in a C-PCM continuum of water with SMD's radii (but at least 2 Å for metals), then converged the lowest candidates, followed each saddle downhill to both its ends by relaxations in short steps, and gave the vibrations, by differences of its forces. Its basis is def2-SVP on H to F, and def2-TZVP on heavier atoms without the main groups' f functions, with diffuse functions on N, chalcogens and halogens. Every structure, vibration and energy here is from DFT or beyond. ", "energies": "Final energies are single points by PySCF, in the def2-TZVPD basis with density fitting, in SMD's continuum of water at 25 °C, with SMD18's radii for Br and I and at least 2 Å for each metal. Elements past Kr have def2's scalar-relativistic core potentials, and there is no other relativity, no spin–orbit coupling and no counterpoise correction. The second continuum is C-PCM, with 1.2 times the van der Waals radii (1.32 Å for H, and at least 2.4 Å for metals) and no surface tensions. The values in a vacuum are on the same structures. There most ions with two or more negative charges don't bind their last electrons, which only the basis holds in. CCSD(T) is a composite estimate of its basis limit in a vacuum, with ωB97M-V's solvation energy added: Hartree–Fock in quadruple zeta, MP2's correlation extrapolated from triple and quadruple zeta (both by PySCF), and Psi4's DLPNO-CCSD(T) less its local MP2 in triple zeta, with its normal cut-offs, but for a tight one on pairs and looser ones on triples. The bases are jun-cc-pV(n+d)Z for H, B to F and Al to Cl, cc-pwCVnZ for the d block, and aug-cc-pwCVnZ less its highest diffuse shell for the heavier p block, with core potentials from Cu on. The d block's outer cores and the heavier p block's d shells are correlated, and other cores are frozen. On 14 small reactions of ours, the local approximation was 0.014 eV (0.6% of their mean size) from canonical CCSD(T) on average, and at most 0.04 eV (3%), and bound every complex a little too weakly.", "charges_and_bond_orders": "Charges, Wiberg's bond orders (both in intrinsic atomic orbitals) and frontier levels are ωB97M-V's in SMD. Atoms are numbered by their lines in that point's own structure, and angles are in degrees.", "free_energies": "A free energy adds to each method's energy the zero-point and thermal terms of a rigid rotor and harmonic oscillator, with Grimme's free-rotor entropy for soft modes, at 1 mol/L. Each state is the lowest arrangement that was found for it, with no symmetry number or entropy of conformers, so values are for one bond. Changes of conformer and of hydrogen bonds, the moves of protons away from an intermediate's centre or within the reactants' and products' complexes, and a metal's uptake of water are all taken to be fast.", "barriers_and_rates": "The barrier is the largest rise in free energy along the path, from the separate reactants, their complex, or any intermediate that is reached before that rise's top. B3LYP-D4, with estimated thermal terms, judges which minima off the path are so reached. But where such a minimum seemed deep enough to raise the barrier, and its way in lay within about 30 kJ/mol of that top, ωB97M-V at 25 °C settles it for all methods. Every method's barrier is along the path that is lowest by ωB97M-V, which needn't be its own lowest. Rates are Eyring's, with no tunnelling or recrossing. The continuum is that of pure water at 25 °C at every temperature, which is a rough stand-in for a hot or concentrated bath, and its own entropy is counted in the energy. Bringing molecules together costs a gas's entropy here, so a barrier from the separate reactants probably grows too fast with temperature, by roughly 15 kJ/mol in 100 K, and these rates give no reliable activation energy."}, "known_errors": "These calculations missed their check against measurements, in every method. On 31 measured rates of molecules in water, ωB97M-V's barriers are 13 kJ/mol (17%) off on average, which is over a hundredfold in rate. It orders 49 of 53 clearly different pairs of molecules' rates rightly, but its differences are about as far off as the measured ones are large. Against 19 etch rates of Si, Ge and their compounds, each taken as one site's barrier, it's 27 kJ/mol (30%) off, and orders only 16 of 21 clear pairs rightly, so it doesn't predict selectivities. Its 22 activation energies are 30 kJ/mol (51%) too low on average. No molecule tested an oxidation, fluoride's attack on Si, or any bond of Si or Ge but Si–O, and nothing tested HfO₂, ZrO₂, a low-k film or any III–V compound but AlN. For Si–N bonds, ωB97M-V's barriers are 38 kJ/mol (40%) too low on average against six etch rates of silicon nitride, and they wrongly make it faster than silica in dilute HF. In our own tests, three new searches in place of the one, with an earlier and less thorough way of following them up, moved 102 barriers by 4 kJ/mol (6%) on average, 13 of them by over 10, and by at most 26. Converging and vibrating the structures again in a triple-zeta basis on every atom moved 21 smaller cases' barriers by 1.2 kJ/mol (1.4%) on average, and by at most 4. The forces leave out the grid's response. Adding it, on a finer grid, moved 34 structures' free energies by 0.3 kJ/mol on average (0.4% of a typical barrier), and by at most 3.", "separate_reactants": {"about": "The zero of every level is the cluster alone at 1 mol/L, and the etchant together with its waters at 27.7 mol/L, which is pure water's 55.3 shared among such clusters, each in the continuum.", "cluster": {"centre": "Si2", "centre's_charge": 2.08, "centre's_neighbours": [{"atoms": "Si2–N5", "group": "N(Si)(Si), which leaves", "length_ang": 1.675, "bond_order": 0.83, "charge": -1.36, "hydrogen_bonds_accepted": 0}, {"atoms": "Si2–F1", "group": "F", "length_ang": 1.591, "bond_order": 0.66, "charge": -0.56, "hydrogen_bonds_accepted": 0, "angle_from_the_leaving_atom": 114}, {"atoms": "Si2–F3", "group": "F", "length_ang": 1.592, "bond_order": 0.65, "charge": -0.56, "hydrogen_bonds_accepted": 0, "angle_from_the_leaving_atom": 110}, {"atoms": "Si2–F4", "group": "F", "length_ang": 1.592, "bond_order": 0.66, "charge": -0.56, "hydrogen_bonds_accepted": 0, "angle_from_the_leaving_atom": 114}], "highest_filled_eV": -10.519, "lowest_empty_eV": 0.73}, "etchant_with_its_waters": {"molecules": "2 H₂O", "highest_filled_eV": -11.431}}, "mechanism": "associative: the centre takes a new group, and the bond breaks afterwards", "lowest_path_found": [{"point": "the reactants' complex", "molecules": "Si₃H₆NF₃ + 2 H₂O", "free_energy_at_25_C_kJ_per_mol": {"ωB97M-V": 24.2, "PBE0-D3(BJ)": 27.4, "r²SCAN-D4": 23.1, "LC-ωPBE-D3(BJ)": 26.6, "CCSD(T)": 28.0, "ωB97M-V in C-PCM": 26.7}, "energy_without_thermal_terms_by_ωB97M-V_kJ_per_mol": -18.8, "centre": "Si2", "centre's_charge": 2.06, "centre's_neighbours": [{"atoms": "Si2–N5", "group": "N(Si)(Si), which leaves", "length_ang": 1.676, "bond_order": 0.83, "charge": -1.35, "hydrogen_bonds_accepted": 0}, {"atoms": "Si2–F1", "group": "F", "length_ang": 1.598, "bond_order": 0.64, "charge": -0.57, "hydrogen_bonds_accepted": 0, "angle_from_the_leaving_atom": 111}, {"atoms": "Si2–F3", "group": "F", "length_ang": 1.588, "bond_order": 0.66, "charge": -0.56, "hydrogen_bonds_accepted": 0, "angle_from_the_leaving_atom": 114}, {"atoms": "Si2–F4", "group": "F", "length_ang": 1.593, "bond_order": 0.65, "charge": -0.56, "hydrogen_bonds_accepted": 0, "angle_from_the_leaving_atom": 116}]}, {"point": "saddle 1", "what": "Between the two ends of its descents, Si2–O9 forms.", "unstable_mode_per_cm": "24i", "that_mode_mostly_changes": ["Si2–O9"], "free_energy_at_25_C_kJ_per_mol": {"ωB97M-V": 26.1, "PBE0-D3(BJ)": 31.0, "r²SCAN-D4": 25.5, "LC-ωPBE-D3(BJ)": 30.5, "CCSD(T)": 31.8, "ωB97M-V in C-PCM": 25.0}, "energy_without_thermal_terms_by_ωB97M-V_kJ_per_mol": -18.1, "centre": "Si2", "centre's_charge": 2.04, "centre's_neighbours": [{"atoms": "Si2–N5", "group": "N(Si)(Si), which leaves", "length_ang": 1.682, "bond_order": 0.82, "charge": -1.35, "hydrogen_bonds_accepted": 0}, {"atoms": "Si2–F1", "group": "F", "length_ang": 1.61, "bond_order": 0.62, "charge": -0.58, "hydrogen_bonds_accepted": 0, "angle_from_the_leaving_atom": 107}, {"atoms": "Si2–F3", "group": "F", "length_ang": 1.595, "bond_order": 0.65, "charge": -0.57, "hydrogen_bonds_accepted": 0, "angle_from_the_leaving_atom": 118}, {"atoms": "Si2–F4", "group": "F", "length_ang": 1.59, "bond_order": 0.66, "charge": -0.56, "hydrogen_bonds_accepted": 0, "angle_from_the_leaving_atom": 116}, {"atoms": "Si2–O9", "group": "OH₂", "length_ang": 2.729, "bond_order": 0.09, "charge": -0.78, "hydrogen_bonds_accepted": 0, "angle_from_the_leaving_atom": 80}]}, {"point": "intermediate 1", "what": "an adduct", "molecules": "Si₃H₈NOF₃ + H₂O", "free_energy_at_25_C_kJ_per_mol": {"ωB97M-V": 19.4, "PBE0-D3(BJ)": 20.7, "r²SCAN-D4": 13.3, "LC-ωPBE-D3(BJ)": 18.4, "CCSD(T)": 30.6, "ωB97M-V in C-PCM": 25.9}, "energy_without_thermal_terms_by_ωB97M-V_kJ_per_mol": -32.7, "centre": "Si2", "centre's_charge": 1.99, "centre's_neighbours": [{"atoms": "Si2–N5", "group": "N(Si)(Si), which leaves", "length_ang": 1.728, "bond_order": 0.75, "charge": -1.33, "hydrogen_bonds_accepted": 0}, {"atoms": "Si2–F1", "group": "F", "length_ang": 1.633, "bond_order": 0.61, "charge": -0.59, "hydrogen_bonds_accepted": 0, "angle_from_the_leaving_atom": 121}, {"atoms": "Si2–F3", "group": "F", "length_ang": 1.685, "bond_order": 0.51, "charge": -0.62, "hydrogen_bonds_accepted": 0, "angle_from_the_leaving_atom": 94}, {"atoms": "Si2–F4", "group": "F", "length_ang": 1.69, "bond_order": 0.51, "charge": -0.62, "hydrogen_bonds_accepted": 0, "angle_from_the_leaving_atom": 94}, {"atoms": "Si2–O8", "group": "OH₂", "length_ang": 1.755, "bond_order": 0.53, "charge": -0.7, "hydrogen_bonds_accepted": 0, "angle_from_the_leaving_atom": 123}], "imaginary_modes_counted_as_real_per_cm": ["21i"]}, {"point": "saddle 2", "what": "Between the two ends of its descents, H17 moves from O8 to O9 and H19 moves from O9 to N5.", "unstable_mode_per_cm": "315i", "that_mode_mostly_changes": ["N5–H19", "O9–H19"], "free_energy_at_25_C_kJ_per_mol": {"ωB97M-V": 62.0, "PBE0-D3(BJ)": 60.4, "r²SCAN-D4": 52.0, "LC-ωPBE-D3(BJ)": 59.0, "CCSD(T)": 77.2, "ωB97M-V in C-PCM": 73.1}, "energy_without_thermal_terms_by_ωB97M-V_kJ_per_mol": 6.2, "centre": "Si2", "centre's_charge": 1.96, "centre's_neighbours": [{"atoms": "Si2–N5", "group": "N(Si)(Si), which leaves", "length_ang": 1.803, "bond_order": 0.61, "charge": -1.27, "hydrogen_bonds_accepted": 1}, {"atoms": "Si2–F1", "group": "F", "length_ang": 1.705, "bond_order": 0.5, "charge": -0.62, "hydrogen_bonds_accepted": 0, "angle_from_the_leaving_atom": 92}, {"atoms": "Si2–F3", "group": "F", "length_ang": 1.698, "bond_order": 0.49, "charge": -0.63, "hydrogen_bonds_accepted": 0, "angle_from_the_leaving_atom": 90}, {"atoms": "Si2–F4", "group": "F", "length_ang": 1.637, "bond_order": 0.61, "charge": -0.59, "hydrogen_bonds_accepted": 0, "angle_from_the_leaving_atom": 121}, {"atoms": "Si2–O8", "group": "OH", "length_ang": 1.673, "bond_order": 0.7, "charge": -0.9, "hydrogen_bonds_accepted": 1, "angle_from_the_leaving_atom": 115}], "other_changing_bonds": [{"atoms": "N5–H19", "length_ang": 1.479, "bond_order": 0.28}, {"atoms": "O8–H17", "length_ang": 2.013, "bond_order": 0.05}, {"atoms": "O9–H19", "length_ang": 1.113, "bond_order": 0.53}]}, {"point": "intermediate 2", "what": "an adduct", "molecules": "Si₃H₈NOF₃ + H₂O", "free_energy_at_25_C_kJ_per_mol": {"ωB97M-V": 1.6, "PBE0-D3(BJ)": 5.1, "r²SCAN-D4": -0.8, "LC-ωPBE-D3(BJ)": 1.3, "CCSD(T)": 10.4, "ωB97M-V in C-PCM": 1.5}, "energy_without_thermal_terms_by_ωB97M-V_kJ_per_mol": -49.1, "centre": "Si2", "centre's_charge": 2.0, "centre's_neighbours": [{"atoms": "Si2–N5", "group": "NH(Si)(Si), which leaves", "length_ang": 2.025, "bond_order": 0.4, "charge": -1.1, "hydrogen_bonds_accepted": 0}, {"atoms": "Si2–F1", "group": "F", "length_ang": 1.665, "bond_order": 0.56, "charge": -0.62, "hydrogen_bonds_accepted": 0, "angle_from_the_leaving_atom": 177}, {"atoms": "Si2–F3", "group": "F", "length_ang": 1.627, "bond_order": 0.6, "charge": -0.59, "hydrogen_bonds_accepted": 0, "angle_from_the_leaving_atom": 86}, {"atoms": "Si2–F4", "group": "F", "length_ang": 1.632, "bond_order": 0.58, "charge": -0.59, "hydrogen_bonds_accepted": 0, "angle_from_the_leaving_atom": 86}, {"atoms": "Si2–O9", "group": "OH", "length_ang": 1.629, "bond_order": 0.77, "charge": -0.92, "hydrogen_bonds_accepted": 0, "angle_from_the_leaving_atom": 86}]}, {"point": "saddle 3", "what": "Between the two ends of its descents, Si2–N5 breaks.", "unstable_mode_per_cm": "74i", "that_mode_mostly_changes": ["Si2–N5"], "free_energy_at_25_C_kJ_per_mol": {"ωB97M-V": 8.8, "PBE0-D3(BJ)": 12.9, "r²SCAN-D4": 4.4, "LC-ωPBE-D3(BJ)": 13.0, "CCSD(T)": 17.4, "ωB97M-V in C-PCM": 7.4}, "energy_without_thermal_terms_by_ωB97M-V_kJ_per_mol": -41.4, "centre": "Si2", "centre's_charge": 2.05, "centre's_neighbours": [{"atoms": "Si2–N5", "group": "NH(Si)(Si), which leaves", "length_ang": 2.417, "bond_order": 0.21, "charge": -1.14, "hydrogen_bonds_accepted": 0}, {"atoms": "Si2–F1", "group": "F", "length_ang": 1.605, "bond_order": 0.62, "charge": -0.57, "hydrogen_bonds_accepted": 0, "angle_from_the_leaving_atom": 81}, {"atoms": "Si2–F3", "group": "F", "length_ang": 1.604, "bond_order": 0.63, "charge": -0.58, "hydrogen_bonds_accepted": 0, "angle_from_the_leaving_atom": 80}, {"atoms": "Si2–F4", "group": "F", "length_ang": 1.63, "bond_order": 0.6, "charge": -0.6, "hydrogen_bonds_accepted": 0, "angle_from_the_leaving_atom": 176}, {"atoms": "Si2–O8", "group": "OH", "length_ang": 1.606, "bond_order": 0.81, "charge": -0.92, "hydrogen_bonds_accepted": 0, "angle_from_the_leaving_atom": 81}]}, {"point": "the products' complex", "molecules": "SiH₂O₂F₃⁻ + Si₂H₈N⁺", "free_energy_at_25_C_kJ_per_mol": {"ωB97M-V": -12.8, "PBE0-D3(BJ)": -9.1, "r²SCAN-D4": -17.8, "LC-ωPBE-D3(BJ)": -13.6, "CCSD(T)": -3.6, "ωB97M-V in C-PCM": -11.0}, "energy_without_thermal_terms_by_ωB97M-V_kJ_per_mol": -72.8, "centre": "Si2", "centre's_charge": 2.0, "centre's_neighbours": [{"atoms": "Si2–N5", "group": "NH₂(Si)(Si), which leaves", "length_ang": 3.789, "bond_order": 0, "charge": -0.95, "hydrogen_bonds_accepted": 0}, {"atoms": "Si2–F1", "group": "F", "length_ang": 1.641, "bond_order": 0.59, "charge": -0.61, "hydrogen_bonds_accepted": 0}, {"atoms": "Si2–F3", "group": "F", "length_ang": 1.695, "bond_order": 0.51, "charge": -0.65, "hydrogen_bonds_accepted": 0}, {"atoms": "Si2–F4", "group": "F", "length_ang": 1.717, "bond_order": 0.48, "charge": -0.64, "hydrogen_bonds_accepted": 0}, {"atoms": "Si2–O8", "group": "OH", "length_ang": 1.681, "bond_order": 0.66, "charge": -0.88, "hydrogen_bonds_accepted": 1}, {"atoms": "Si2–O9", "group": "OH", "length_ang": 1.664, "bond_order": 0.72, "charge": -0.93, "hydrogen_bonds_accepted": 0}]}], "barrier": {"at_25_C_kJ_per_mol": {"ωB97M-V": 62.0, "PBE0-D3(BJ)": 60.4, "r²SCAN-D4": 52.0, "LC-ωPBE-D3(BJ)": 59.0, "CCSD(T)": 77.2, "ωB97M-V in C-PCM": 73.1}, "range_over_the_methods_kJ_per_mol": 25.2, "that_range_as_percent_of_ωB97M-V's_barrier": 41, "by_ωB97M-V_it_runs": "from the separate reactants to saddle 2", "its_parts_by_ωB97M-V_kJ_per_mol": {"energy_in_a_vacuum": 55.9, "the_continuum": -49.7, "zero_point_energy": 8.9, "thermal_enthalpy": -7.4, "minus_T_times_entropy": 54.4}, "the_same_rise_by_the_structures'_B3LYP-D4_kJ_per_mol": 63.1}, "rates": [{"celsius": 25, "barrier_by_ωB97M-V_kJ_per_mol": 62.0, "log10_of_the_rate_per_second_in_pure_water": {"ωB97M-V": 1.9, "PBE0-D3(BJ)": 2.2, "r²SCAN-D4": 3.7, "LC-ωPBE-D3(BJ)": 2.5, "CCSD(T)": -0.7, "ωB97M-V in C-PCM": 0.0}}, {"celsius": 80, "barrier_by_ωB97M-V_kJ_per_mol": 71.8, "log10_of_the_rate_per_second_in_pure_water": {"ωB97M-V": 2.2, "PBE0-D3(BJ)": 2.5, "r²SCAN-D4": 3.7, "LC-ωPBE-D3(BJ)": 2.7, "CCSD(T)": 0.0, "ωB97M-V in C-PCM": 0.6}}, {"celsius": 160, "barrier_by_ωB97M-V_kJ_per_mol": 86.0, "log10_of_the_rate_per_second_in_pure_water": {"ωB97M-V": 2.6, "PBE0-D3(BJ)": 2.8, "r²SCAN-D4": 3.8, "LC-ωPBE-D3(BJ)": 3.0, "CCSD(T)": 0.8, "ωB97M-V in C-PCM": 1.3}}], "net_reaction": {"about": "That bond's reaction with the neutral reagent, between separate molecules in the continuum with no explicit water, each at 1 mol/L but for water, which is pure. Against eight measured equilibria, ωB97M-V's net reactions are 28 kJ/mol (109%) too favourable for the four in which HF replaces a borate's OH, and 6 (47%) off on average for the rest.", "smiles": "F[Si](F)(F)N([SiH3])[SiH3] + O >> O[Si](F)(F)F + [SiH3]N[SiH3]", "free_energy_at_25_C_kJ_per_mol": {"ωB97M-V": -38.2, "PBE0-D3(BJ)": -36.5, "r²SCAN-D4": -42.2, "LC-ωPBE-D3(BJ)": -33.6, "CCSD(T)": -39.1, "ωB97M-V in C-PCM": -42.2}, "energy_without_thermal_terms_by_ωB97M-V_kJ_per_mol": -18.8}, "other_saddles_or_held_points": {"about": "These are the structures' own B3LYP-D4 energies, with no thermal terms, above the reactants' complex. None is on the paths above.", "list": [{"between": ["intermediate 1", "an adduct"], "is_a_saddle": true, "energy_kJ_per_mol": 14.1, "changing_bonds_ang": ["O–H 2.54"]}, {"between": ["intermediate 2", "an adduct"], "is_a_saddle": true, "energy_kJ_per_mol": 35.9, "changing_bonds_ang": ["N–H 1.94"]}]}, "starts_in_the_search": 12592, "doubts": ["Some of these results are doubtful; see the notes after them."], "series": ["Si–N(SiH₃)₂, with NH₂ or F on the centre, in which what changes is the number of F groups on the centre", "SiF₃ bound to N, in which what changes is the group that leaves", "SiF₃ bound to SiH₃ through a bridge, in which what changes is the bridge", "SiF₃–N(SiH₃)₂ with each etchant"], "structures_ang": {"the separate cluster": ["F -1.927 -1.935 0.408", "Si -1.650 -0.385 0.175", "F -2.467 0.034 -1.125", "F -2.358 0.335 1.406", "N -0.030 0.000 -0.006", "Si 1.137 -0.373 1.275", "Si 0.601 0.782 -1.466", "H 1.771 0.876 1.752", "H 2.174 -1.291 0.753", "H 0.373 -1.018 2.368", "H 2.046 0.982 -1.212", "H 0.401 -0.089 -2.646", "H -0.073 2.082 -1.682"], "the reactants' complex": ["F -2.901 -1.215 0.017", "Si -1.761 -0.095 -0.009", "F -2.336 1.080 -0.909", "F -1.744 0.436 1.492", "N -0.319 -0.736 -0.574", "Si 0.725 0.031 -1.778", "Si 0.266 -2.290 0.046", "O 1.501 0.665 2.174", "O 0.143 2.338 0.366", "H 1.199 -1.056 -2.668", "H -0.053 1.021 -2.550", "H 1.901 0.663 -1.143", "H 1.740 -2.209 0.140", "H -0.112 -3.392 -0.869", "H -0.342 -2.509 1.378", "H 0.799 0.155 2.604", "H 1.025 1.250 1.544", "H 0.745 2.943 -0.095", "H -0.474 2.922 0.834"], "saddle 1": ["F -1.175 2.724 0.880", "Si -1.138 1.330 0.074", "F -2.089 0.437 0.991", "F -1.884 1.685 -1.283", "N 0.476 0.875 -0.060", "Si 1.554 1.042 1.332", "Si 1.240 0.277 -1.536", "O -0.497 -2.543 0.851", "O -1.418 -1.034 -1.260", "H 2.300 2.320 1.282", "H 2.513 -0.087 1.295", "H 0.733 0.986 2.563", "H 2.599 0.877 -1.547", "H 1.393 -1.193 -1.528", "H 0.491 0.734 -2.724", "H -0.812 -2.132 1.672", "H -0.734 -3.480 0.941", "H -1.182 -1.669 -0.545", "H -2.370 -1.148 -1.400"], "intermediate 1": ["F 0.651 -1.822 1.804", "Si -0.029 -0.713 0.816", "F 1.280 0.322 1.049", "F -1.463 -1.608 0.785", "N 0.191 -0.791 -0.896", "Si 1.419 0.207 -1.651", "Si -0.821 -1.859 -1.848", "O -0.978 0.541 1.593", "O -0.264 2.801 2.303", "H 2.795 -0.182 -1.259", "H 1.221 1.647 -1.359", "H 1.299 0.027 -3.118", "H -2.229 -1.400 -1.922", "H -0.792 -3.250 -1.337", "H -0.280 -1.876 -3.229", "H -1.936 0.428 1.717", "H -0.637 1.506 1.895", "H 0.347 2.767 3.060", "H 0.227 3.257 1.598"], "saddle 2": ["F 2.012 0.380 -1.209", "Si 0.622 -0.605 -1.268", "F -0.769 -1.572 -1.396", "F 0.501 -0.274 -2.867", "N -0.212 0.414 -0.037", "Si -1.971 0.609 -0.277", "Si 0.669 1.828 0.607", "O 1.451 -1.917 -0.643", "O 0.143 -1.396 1.764", "H -2.704 -0.507 0.357", "H -2.354 1.876 0.391", "H -2.304 0.717 -1.713", "H -0.198 2.415 1.656", "H 1.928 1.391 1.245", "H 0.909 2.851 -0.434", "H 2.395 -1.757 -0.488", "H 0.662 -2.025 1.206", "H -0.670 -1.854 2.052", "H -0.109 -0.574 1.058"], "intermediate 2": ["F -0.096 2.702 -0.165", "Si 0.212 1.107 0.199", "F 1.693 1.451 0.778", "F -0.981 1.072 1.311", "N 0.584 -0.803 0.759", "Si -0.425 -1.998 -0.166", "Si 0.533 -1.069 2.551", "O -0.722 2.032 -3.401", "O 0.010 0.519 -1.307", "H 0.215 -2.285 -1.460", "H -1.794 -1.466 -0.276", "H -0.444 -3.229 0.662", "H 1.011 0.148 3.233", "H 1.410 -2.221 2.848", "H -0.869 -1.379 2.892", "H -0.081 2.727 -3.620", "H -1.555 2.509 -3.256", "H 1.558 -0.954 0.456", "H -0.257 1.137 -2.039"], "saddle 3": ["F -0.840 0.557 2.107", "Si -0.043 1.191 0.867", "F 1.501 1.454 1.212", "F -0.565 2.725 1.041", "N 0.806 -1.069 0.760", "Si 1.644 -1.280 -0.790", "Si -0.470 -2.232 1.170", "O -0.489 0.838 -0.635", "O -1.623 2.654 -2.183", "H 2.316 -0.027 -1.191", "H 0.635 -1.697 -1.786", "H 2.663 -2.351 -0.655", "H -1.728 -1.809 0.519", "H -0.107 -3.581 0.666", "H -0.611 -2.277 2.640", "H -2.518 2.888 -1.888", "H 1.489 -1.032 1.525", "H -0.921 1.554 -1.190", "H -1.139 3.496 -2.187"], "the products' complex": ["F -1.198 1.162 -2.695", "Si -1.848 0.554 -1.316", "F -3.062 1.737 -1.360", "F -0.580 -0.601 -1.252", "N 0.946 0.015 1.185", "Si 0.809 -1.809 1.007", "Si 2.308 0.866 0.302", "O -1.275 1.146 0.149", "O -3.001 -0.640 -1.442", "H 1.446 -2.165 -0.272", "H 1.584 -2.339 2.148", "H -0.615 -2.161 1.106", "H 2.250 2.275 0.732", "H 3.550 0.192 0.729", "H 2.034 0.687 -1.133", "H 0.998 0.248 2.189", "H 0.039 0.465 0.849", "H -1.750 1.904 0.521", "H -2.636 -1.536 -1.447"]}, "notes_on_the_results": {"doubts": ["For saddle 1: the surface is so flat that the vibrations don't confirm it as a saddle."]}, "run_times": ["search by a learned potential (OrbMol-v2) plus a model of solvation, 2 runs (13 to 19 atoms): 105 to 924 s each on 16 vCPUs (AMD EPYC, Intel Xeon).", "convergence of saddles, with the descents to their ends, by B3LYP-D4 in C-PCM water, in PySCF, 5 runs (19 atoms): 353 to 757 s each on 8 vCPUs (AMD EPYC, Intel Xeon).", "relaxation of the lowest candidates by B3LYP-D4 in C-PCM water, in PySCF, 6 runs (19 atoms): 112 to 400 s each on 8 vCPUs (AMD EPYC, Intel Xeon).", "vibrations by B3LYP-D4 in C-PCM water, in PySCF, 8 runs (13 to 19 atoms): 154 to 390 s each on 16 vCPUs (AMD EPYC, Intel Xeon).", "def2-TZVPD single points in PySCF, in four functionals in SMD water, and in ωB97M-V also in C-PCM and a vacuum, 14 runs (3 to 19 atoms): 18 to 694 s each on 4 vCPUs (AMD EPYC, Intel Xeon).", "relaxation of the lowest candidates by B3LYP-D4 in C-PCM water, in PySCF, 5 runs (3 to 13 atoms): 16 to 225 s each on 4 vCPUs (AMD EPYC).", "search by a learned potential (OrbMol-v2) plus a model of solvation, 4 runs (3 to 10 atoms): 10 to 133 s each on 4 vCPUs (AMD EPYC).", "vibrations by B3LYP-D4 in C-PCM water, in PySCF, 4 runs (3 to 10 atoms): 7 to 86 s each on 4 vCPUs (AMD EPYC)."]}